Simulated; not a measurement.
{"material": "amorphous SiO₂/largely crystalline HfO₂ with an oxide layer of 50% Al and 50% Bi", "family": "dipole layers between amorphous silica and largely crystalline hafnia", "design": {"dopant": "Bi", "codopant": "Al", "share": 50}, "added_cations_1e14_per_cm2": {"Al": 3.63, "Bi": 3.63}, "method": "Learned potentials made this structure. NEP89 quenched the two films, and PET-MAD relaxed them, and then, with every mass set to 25 u, melted the middle of the stack at 5000 K, held it at 3200 K for 4.5 ps, cooled it to 1400 K in 9 ps and then to 100 K, and relaxed it. r²SCAN at 500 eV (PAW, Γ point, dipole correction) then relaxed it for up to 12 steps, towards 0.12 eV/Å. Atoms tagged 0 stayed where the potentials put them, and those tagged 2 moved as one body. The undoped stacks' and crystalline oxides' values were calculated beforehand in the DFT code, with the same PAW files. A threshold shift is the vacuum step of a blank, which is the same stack with a layer of HfO₂, less this stack's.", "check_against_measurements": "This method missed its check: for six elements, differences between mean shifts were 0.32 V off, where 0.25 was allowed and predicting no change gives 0.44. That supports a large change's direction, and not its size. The other quantities are unchecked. Measured with Al alone, in other stacks: +40 mV for each 10¹⁴/cm² (Suarez-Segovia et al., IEEE Electron Device Letters), and +0.12 V for 0.56 nm of its oxide (Zheng et al., IEEE Transactions on Electron Devices, 2022). No measured shift was compared for Bi.", "limits": "There is no silicon channel, gate metal or fixed charge, and the layer was put at the interface by hand. The potentials have no explicit long-range electrostatics. PET-MAD's energies favour large dipoles more than r²SCAN's do, so it probably exaggerates differences between layers. The slab's free faces can set its gap. The melt's height is fixed by an assumed volume for each oxide, which the added thickness mostly repeats.", "note": "This is one small glass. Its step scatters from glass to glass by 0.6 to 1.2 V, depending on the layer, so only the mean of many is a prediction. A state's shares are as the DFT code divides it among the atoms, and another division would give other shares.", "zero_of_the_shifts": "The blank only adds HfO₂ to HfO₂, which should shift nothing, yet its vacuum step lies 0.26 ± 0.05 V from that of the stack with no layer, for an unknown cause. So the zero of these shifts is unsure by about that much, and those from the blank were mostly more negative than the measured ones.", "threshold_shift_of_all_cells_V": {"mean": -0.333, "standard_error": 0.073, "cells": 126, "mean_from_the_stack_with_no_layer": -0.07}, "r2SCAN": {"vacuum_step_hafnia_less_silica_eV": -1.073, "slab_gap_eV": 3.833, "highest_filled_state_shares": {"Si": 0.01, "O": 0.8, "Hf": 0.02, "Al": 0.01, "Bi": 0.16}, "lowest_empty_state_shares": {"Si": 0.01, "O": 0.46, "Hf": 0.04, "Al": 0.01, "Bi": 0.47}, "threshold_shift_V": -0.792, "largest_force_left_eV_per_angstrom": 0.109, "dopants": {"Al": {"effective_coordination_number": 4.05, "oxygen_bond_angstrom": 1.795, "share_of_its_oxygens_on_Si": 0.5, "share_of_its_oxygens_on_Hf": 0.36}, "Bi": {"effective_coordination_number": 3.85, "oxygen_bond_angstrom": 2.197, "share_of_its_oxygens_on_Si": 0.36, "share_of_its_oxygens_on_Hf": 0.5}}, "Si_O_Si_bridges": 43, "oxygens_on_one_Si": 10, "O_O_bonds": 0}, "structure_from_the_learned_potentials": {"cell_angstrom": [10.5, 10.5, 29.0], "elements": "Si O O O O Si O Si O O O O O O O O Si O O O O Si Si O Si Si Si Si O O O O O O O O O Si O O O Si Si O O O Si O Si Si Si Si O O Si O O O O O O O Si Si O O Si Si O Si O O O O O O O Hf O O O O O O Hf Hf Hf Hf Hf Hf Hf O O Hf Hf Hf Hf Hf Hf Hf Hf Hf Hf O O O O O Hf O O O Hf O O Hf O O O O O O O O O O O O O Hf O O Hf O O O O O Hf O O O O O O Al Bi Bi Al O O Bi O O O O O O Al O Bi Al O O", "tags": "00000110011001011111111110001000100000011011111001110100100101001111111022111212111212111222212111111221221221112122111222122212221122221112211211111111111111111111", "positions_angstrom": [[9.438, 1.567, 7.352], [3.667, 6.087, 7.512], [10.252, 8.343, 5.732], [7.912, 2.169, 7.505], [0.241, 3.894, 8.633], [0.625, 7.032, 11.501], [6.981, 2.233, 14.282], [0.986, 3.529, 7.26], [6.335, 0.138, 7.267], [5.581, 6.13, 11.985], [4.422, 1.828, 11.188], [3.45, 8.221, 9.035], [4.907, 9.695, 5.375], [1.726, 2.052, 10.835], [9.073, 8.654, 8.231], [8.614, 3.996, 13.123], [5.085, 8.241, 15.029], [7.162, 2.092, 11.648], [1.102, 5.976, 10.327], [5.552, 0.292, 13.249], [6.416, 8.459, 14.096], [6.097, 7.237, 10.884], [7.971, 2.51, 13.028], [5.088, 9.503, 16.061], [10.401, 5.081, 9.67], [6.342, 1.71, 7.622], [2.511, 9.424, 8.445], [1.383, 8.343, 5.935], [1.852, 7.739, 12.195], [2.467, 2.821, 7.382], [5.47, 8.047, 7.315], [5.261, 2.635, 6.806], [10.276, 6.139, 12.63], [9.355, 0.16, 6.572], [1.267, 4.969, 6.586], [10.402, 2.577, 6.496], [9.43, 6.233, 8.972], [3.481, 10.419, 5.787], [10.253, 1.352, 8.746], [1.773, 10.305, 9.571], [5.358, 6.673, 9.555], [2.72, 5.62, 6.265], [4.986, 4.609, 11.876], [9.871, 4.211, 10.949], [6.051, 1.752, 9.204], [5.759, 8.698, 11.549], [3.048, 2.613, 11.673], [7.583, 8.795, 5.986], [6.082, 9.27, 6.451], [5.89, 2.393, 10.651], [6.445, 9.501, 12.81], [9.018, 7.676, 9.554], [2.229, 6.995, 5.501], [10.14, 0.368, 11.075], [9.071, 9.065, 6.643], [2.196, 9.582, 5.216], [0.187, 9.82, 13.435], [1.453, 8.596, 7.541], [3.56, 4.339, 5.599], [7.621, 7.468, 10.356], [3.37, 10.364, 7.427], [10.104, 8.067, 10.714], [4.518, 7.212, 8.324], [3.714, 2.834, 6.286], [8.046, 9.783, 12.516], [0.739, 3.804, 13.419], [9.532, 0.005, 12.535], [10.069, 4.498, 12.553], [3.378, 4.225, 11.538], [0.712, 0.966, 10.034], [5.772, 3.999, 10.566], [3.457, 1.497, 5.356], [0.193, 9.817, 21.757], [3.697, 2.043, 21.965], [8.969, 5.953, 19.816], [1.98, 0.723, 19.805], [0.389, 0.769, 17.9], [7.196, 0.571, 23.346], [8.909, 0.675, 19.619], [7.192, 9.816, 21.759], [7.134, 3.334, 18.208], [5.413, 3.418, 20.12], [1.934, 3.405, 20.066], [5.444, 6.978, 23.777], [7.21, 4.818, 19.638], [3.695, 0.569, 23.344], [8.894, 2.178, 18.28], [7.148, 9.988, 19.598], [1.913, 7.383, 18.428], [1.944, 8.408, 22.241], [8.945, 3.161, 22.261], [8.943, 4.535, 23.73], [1.946, 1.721, 23.781], [8.865, 7.402, 18.293], [5.445, 8.408, 22.241], [0.203, 10.025, 19.618], [1.914, 2.178, 18.343], [5.392, 2.171, 18.498], [5.462, 7.324, 18.306], [3.657, 4.764, 19.639], [3.663, 9.987, 19.639], [7.194, 5.827, 23.356], [3.694, 5.828, 23.355], [5.374, 0.702, 19.873], [8.944, 6.976, 23.776], [5.443, 9.782, 23.708], [7.157, 8.642, 18.09], [1.942, 4.535, 23.73], [5.445, 3.159, 22.262], [5.379, 5.934, 19.802], [5.03, 6.94, 16.041], [3.661, 0.787, 17.865], [0.194, 5.827, 23.354], [1.626, 2.357, 15.938], [3.692, 4.567, 21.776], [0.195, 0.571, 23.344], [0.145, 3.305, 18.208], [4.954, 1.604, 15.617], [0.225, 8.566, 18.257], [0.193, 4.569, 21.775], [5.444, 4.536, 23.73], [7.195, 4.569, 21.775], [1.943, 8.699, 20.125], [0.195, 2.046, 21.966], [8.947, 9.78, 23.709], [1.943, 6.977, 23.775], [3.688, 3.31, 18.183], [3.694, 7.291, 21.96], [0.193, 7.29, 21.958], [8.945, 8.406, 22.242], [7.173, 6.147, 18.064], [3.776, 8.092, 14.112], [1.946, 3.16, 22.261], [8.945, 1.72, 23.783], [7.194, 7.29, 21.958], [7.196, 2.045, 21.967], [8.92, 3.443, 20.101], [6.905, 0.832, 17.89], [0.145, 4.753, 19.657], [5.447, 1.72, 23.784], [1.945, 9.782, 23.71], [1.926, 5.934, 19.855], [8.889, 8.7, 20.062], [3.69, 9.816, 21.756], [8.867, 1.728, 16.336], [3.883, 0.276, 16.166], [0.131, 6.118, 15.771], [7.141, 0.535, 15.715], [3.422, 6.075, 16.098], [9.22, 7.482, 16.289], [5.469, 8.644, 20.045], [0.397, 0.613, 15.667], [1.954, 7.131, 16.301], [5.314, 3.712, 13.167], [0.194, 5.995, 17.952], [9.211, 1.458, 13.237], [2.444, 10.281, 15.296], [3.649, 5.985, 17.916], [2.094, 3.37, 14.498], [3.06, 2.28, 13.327], [2.542, 9.49, 13.115], [5.173, 2.061, 13.856], [2.889, 4.74, 15.185], [3.646, 8.525, 18.235]]}, "structure_after_r2SCAN": {"cell_angstrom": [10.5, 10.5, 29.0], "elements": "Si O O O O Si O Si O O O O O O O O Si O O O O Si Si O Si Si Si Si O O O O O O O O O Si O O O Si Si O O O Si O Si Si Si Si O O Si O O O O O O O Si Si O O Si Si O Si O O O O O O O Hf O O O O O O Hf Hf Hf Hf Hf Hf Hf O O Hf Hf Hf Hf Hf Hf Hf Hf Hf Hf O O O O O Hf O O O Hf O O Hf O O O O O O O O O O O O O Hf O O Hf O O O O O Hf O O O O O O Al Bi Bi Al O O Bi O O O O O O Al O Bi Al O O", "tags": "00000110011001011111111110001000100000011011111001110100100101001111111022111212111212111222212111111221221221112122111222122212221122221112211211111111111111111111", "positions_angstrom": [[9.438, 1.567, 7.352], [3.667, 6.087, 7.512], [10.252, 8.343, 5.732], [7.912, 2.169, 7.505], [0.241, 3.894, 8.633], [0.456, 6.995, 11.529], [6.755, 2.219, 14.161], [0.986, 3.529, 7.26], [6.335, 0.138, 7.267], [5.508, 6.182, 11.949], [4.306, 1.916, 11.072], [3.45, 8.221, 9.035], [4.907, 9.695, 5.375], [1.641, 2.107, 10.757], [9.073, 8.654, 8.231], [8.424, 3.988, 13.086], [4.837, 8.366, 14.814], [7.052, 2.126, 11.558], [1.001, 5.909, 10.419], [5.325, 0.357, 13.067], [6.214, 8.559, 13.948], [6.053, 7.256, 10.834], [7.795, 2.505, 12.965], [4.789, 9.621, 15.852], [10.332, 5.051, 9.666], [6.342, 1.71, 7.622], [2.511, 9.424, 8.445], [1.383, 8.343, 5.935], [1.609, 7.646, 12.372], [2.467, 2.821, 7.382], [5.47, 8.047, 7.315], [5.261, 2.635, 6.806], [9.971, 6.12, 12.554], [9.355, 0.16, 6.572], [1.267, 4.969, 6.586], [10.402, 2.577, 6.496], [9.43, 6.233, 8.972], [3.481, 10.419, 5.787], [10.253, 1.352, 8.746], [1.763, 10.296, 9.579], [5.37, 6.627, 9.511], [2.72, 5.62, 6.265], [4.887, 4.677, 11.785], [9.667, 4.169, 10.866], [6.0, 1.751, 9.18], [5.628, 8.738, 11.376], [2.948, 2.704, 11.566], [7.583, 8.795, 5.986], [6.082, 9.27, 6.451], [5.79, 2.456, 10.581], [6.236, 9.581, 12.643], [8.982, 7.671, 9.533], [2.229, 6.995, 5.501], [10.1, 0.378, 11.048], [9.071, 9.065, 6.643], [2.196, 9.582, 5.216], [-0.101, 9.726, 13.358], [1.453, 8.596, 7.541], [3.56, 4.339, 5.599], [7.591, 7.473, 10.343], [3.37, 10.364, 7.427], [10.059, 8.086, 10.685], [4.518, 7.212, 8.324], [3.714, 2.834, 6.286], [7.835, 9.853, 12.33], [0.563, 3.795, 13.249], [9.34, -0.003, 12.429], [9.848, 4.476, 12.459], [3.284, 4.309, 11.414], [0.687, 0.959, 10.017], [5.693, 4.061, 10.488], [3.457, 1.497, 5.356], [-0.245, 10.01, 21.436], [3.259, 2.237, 21.644], [8.549, 6.136, 19.501], [1.579, 0.917, 19.538], [0.036, 0.919, 17.623], [6.758, 0.764, 23.024], [8.515, 0.859, 19.325], [6.754, 10.01, 21.437], [6.728, 3.525, 17.88], [4.997, 3.608, 19.782], [1.508, 3.606, 19.752], [5.006, 7.171, 23.455], [6.779, 5.003, 19.32], [3.257, 0.763, 23.023], [8.476, 2.37, 18.003], [6.739, 10.178, 19.303], [1.49, 7.565, 18.109], [1.506, 8.602, 21.92], [8.507, 3.355, 21.94], [8.505, 4.729, 23.409], [1.508, 1.914, 23.46], [8.448, 7.584, 17.99], [5.007, 8.601, 21.92], [-0.198, 10.2, 19.313], [1.517, 2.359, 18.047], [4.983, 2.355, 18.146], [5.044, 7.514, 18.023], [3.236, 4.947, 19.326], [3.244, 10.179, 19.333], [6.756, 6.021, 23.034], [3.256, 6.021, 23.034], [4.96, 0.901, 19.546], [8.506, 7.17, 23.455], [5.005, 9.975, 23.387], [6.756, 8.847, 17.776], [1.504, 4.729, 23.409], [5.008, 3.353, 21.941], [4.95, 6.13, 19.51], [4.704, 7.072, 15.814], [3.252, 0.947, 17.582], [-0.244, 6.02, 23.033], [1.371, 2.477, 15.764], [3.254, 4.761, 21.455], [-0.243, 0.764, 23.023], [-0.271, 3.481, 17.893], [4.675, 1.708, 15.468], [-0.198, 8.757, 17.927], [-0.245, 4.762, 21.454], [5.006, 4.729, 23.408], [6.757, 4.763, 21.454], [1.512, 8.879, 19.798], [-0.243, 2.239, 21.644], [8.509, 9.974, 23.388], [1.505, 7.17, 23.453], [3.278, 3.493, 17.872], [3.257, 7.485, 21.638], [-0.245, 7.484, 21.636], [8.507, 8.6, 21.92], [6.747, 6.341, 17.772], [3.58, 8.24, 13.85], [1.508, 3.353, 21.94], [8.507, 1.913, 23.462], [6.756, 7.484, 21.637], [6.758, 2.239, 21.646], [8.492, 3.633, 19.787], [6.552, 1.026, 17.627], [-0.27, 4.938, 19.336], [5.009, 1.914, 23.462], [1.508, 9.976, 23.388], [1.501, 6.128, 19.541], [8.469, 8.882, 19.746], [3.252, 10.009, 21.435], [8.572, 1.796, 16.09], [3.563, 0.384, 15.928], [-0.285, 6.313, 15.454], [6.876, 0.516, 15.556], [3.066, 6.259, 15.814], [8.79, 7.658, 15.972], [5.049, 8.843, 19.729], [0.077, 0.768, 15.433], [1.572, 7.284, 15.971], [5.182, 3.764, 13.062], [-0.224, 6.188, 17.642], [9.041, 1.453, 13.155], [2.156, 10.395, 15.021], [3.229, 6.176, 17.626], [1.909, 3.454, 14.342], [2.936, 2.366, 13.21], [2.229, 9.559, 12.942], [4.946, 2.126, 13.728], [2.661, 4.869, 14.936], [3.221, 8.717, 17.921]]}, "run_times": ["melt and quench of 2 cells with the learned potential PET-MAD, 64 runs (164 atoms): 3,528 to 5,524 s each on 4 vCPUs (AMD EPYC).", "r²SCAN relaxation, 128 runs (164 atoms): 132 to 892 s each on 16 vCPUs (AMD EPYC, Intel Xeon).", "HSE06 single point, 4 runs (164 atoms): 434 to 742 s each on 16 vCPUs (AMD EPYC, Intel Xeon)."]}